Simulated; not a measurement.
{"series": "Core levels of the products of the adsorption of GeCl4 on monoclinic HfO₂(-111)", "what_changes": "how the surface is ended", "about": "These values are gathered from the members' own records, and the series may have further members that aren't given here. A pair of members is compared in the methods that have both. The methods disagree on it if two put it in opposite orders, each by more than any stated margin, and it's otherwise too close to tell if one is within that margin. Signs are counted likewise. A percentage is null where the mean size is within the margin. Agreement between methods doesn't show that they're right.", "quantities": [{"quantity": "Ge 3d5/2 binding energy from the clean face's vacuum level, in eV", "methods_and_checks": ["Plane-wave PAW DFT in VASP 6.6.1, as the difference of total energies with and without a core hole, corrected on a surface for the hole's periodic images. Each functional takes the same structure, which r²SCAN+rVV10 in our DFT code relaxed, mostly from a learned potential's proposal. Each element's binding energies are tied to one measured line, so the functionals' agreement on their size shows little, and it's their changes between members that test them. The runs have a frozen core, and on our test molecules r²SCAN's 2p shifts of Al, Si, P and S were on average 6 to 7% larger than all-electron PySCF's, by up to 0.6 eV, and some metals' were off by as large a share or more. A small shift whose initial- and final-state parts nearly cancel can be off by a larger one. A member with unlike atoms of an element gives the sort that its note names. Unless the quantity names an element, that atom can be of another element from one member to the next, as the one that binds comes first. Outside metals each face has its own zero, its vacuum level, so a change of binding energy between faces includes that of their potentials, and spectra wouldn't show it as it stands. Members can differ in their site and coverage, and their own records have the known errors."], "members": [{"member": "bare monoclinic HfO₂(-111)", "note": "3d5/2 of Ge in Cl3Ge, bonded to 3 Cl, and to O of the surface; its own record has a doubt; its sort is unchecked against measurements. Its energy was slow to settle, probably as electrons drifted into a level that the hole pulls down, so every functional's value may include some or all of that transfer.", "HSE06": 38.43, "PBEsol": 38.06}, {"member": "hydroxylated monoclinic HfO₂(-111), with 2.3 terminal OH and 2.3 bridging OH per nm²", "note": "3d5/2 of Ge in Cl3Ge, bonded to 3 Cl, and to 3 O of the surface; its sort is unchecked against measurements", "r²SCAN": 36.81, "HSE06": 36.99, "PBEsol": 36.64}]}, {"quantity": "shift from free GeCl4's Ge bonded to 4 Cl, in eV", "methods_and_checks": ["Plane-wave PAW DFT in VASP 6.6.1, as the difference of total energies with and without a core hole, corrected on a surface for the hole's periodic images. Each functional takes the same structure, which r²SCAN+rVV10 in our DFT code relaxed, mostly from a learned potential's proposal. Each element's binding energies are tied to one measured line, so the functionals' agreement on their size shows little, and it's their changes between members that test them. The runs have a frozen core, and on our test molecules r²SCAN's 2p shifts of Al, Si, P and S were on average 6 to 7% larger than all-electron PySCF's, by up to 0.6 eV, and some metals' were off by as large a share or more. A small shift whose initial- and final-state parts nearly cancel can be off by a larger one. A member with unlike atoms of an element gives the sort that its note names. Unless the quantity names an element, that atom can be of another element from one member to the next, as the one that binds comes first. Outside metals each face has its own zero, its vacuum level, so a change of binding energy between faces includes that of their potentials, and spectra wouldn't show it as it stands. Members can differ in their site and coverage, and their own records have the known errors."], "members": [{"member": "bare monoclinic HfO₂(-111)", "note": "3d5/2 of Ge in Cl3Ge, bonded to 3 Cl, and to O of the surface; counted from free GeCl4's Ge bonded to 4 Cl; its own record has a doubt; its sort is unchecked against measurements. Its energy was slow to settle, probably as electrons drifted into a level that the hole pulls down, so every functional's value may include some or all of that transfer.", "HSE06": -1.09, "PBEsol": -1.2}, {"member": "hydroxylated monoclinic HfO₂(-111), with 2.3 terminal OH and 2.3 bridging OH per nm²", "note": "3d5/2 of Ge in Cl3Ge, bonded to 3 Cl, and to 3 O of the surface; counted from free GeCl4's Ge bonded to 4 Cl; its sort is unchecked against measurements", "r²SCAN": -2.61, "HSE06": -2.53, "PBEsol": -2.62}]}, {"quantity": "Cl 2p3/2 binding energy from the clean face's vacuum level, in eV", "methods_and_checks": ["Plane-wave PAW DFT in VASP 6.6.1, as the difference of total energies with and without a core hole, corrected on a surface for the hole's periodic images. Each functional takes the same structure, which r²SCAN+rVV10 in our DFT code relaxed, mostly from a learned potential's proposal. Each element's binding energies are tied to one measured line, so the functionals' agreement on their size shows little, and it's their changes between members that test them. The runs have a frozen core, and on our test molecules r²SCAN's 2p shifts of Al, Si, P and S were on average 6 to 7% larger than all-electron PySCF's, by up to 0.6 eV, and some metals' were off by as large a share or more. A small shift whose initial- and final-state parts nearly cancel can be off by a larger one. A member with unlike atoms of an element gives the sort that its note names. Unless the quantity names an element, that atom can be of another element from one member to the next, as the one that binds comes first. Outside metals each face has its own zero, its vacuum level, so a change of binding energy between faces includes that of their potentials, and spectra wouldn't show it as it stands. Members can differ in their site and coverage, and their own records have the known errors."], "members": [{"member": "bare monoclinic HfO₂(-111)", "note": "2p3/2 of Cl, bonded to 2 Hf of the surface; its sort is unchecked against measurements", "r²SCAN": 203.51, "HSE06": 203.51, "PBEsol": 203.57}, {"member": "hydroxylated monoclinic HfO₂(-111), with 2.3 terminal OH and 2.3 bridging OH per nm²", "note": "2p3/2 of Cl, bonded to Hf of the surface; its sort is unchecked against measurements", "r²SCAN": 202.89, "HSE06": 202.86, "PBEsol": 202.98}], "agreement": {"margin": 0.1, "all methods": {"on_each_member's_sign": {"agree": 2, "disagree": 0}, "on_each_pair's_order": {"agree": 1, "disagree": 0}}, "HSE06 against r²SCAN": {"on_each_member's_sign": {"agree": 2, "disagree": 0}, "on_each_pair's_order": {"agree": 1, "disagree": 0}, "mean_difference": -0.015, "mean_absolute_difference_as_percent_of_the_mean_size": 0.0, "mean_absolute_difference_in_changes_between_members_as_percent_of_their_mean_size": 4.8}, "PBEsol against r²SCAN": {"on_each_member's_sign": {"agree": 2, "disagree": 0}, "on_each_pair's_order": {"agree": 1, "disagree": 0}, "mean_difference": 0.075, "mean_absolute_difference_as_percent_of_the_mean_size": 0.0, "mean_absolute_difference_in_changes_between_members_as_percent_of_their_mean_size": 4.8}}}, {"quantity": "shift from free GeCl4's Cl bonded to Ge, in eV", "methods_and_checks": ["Plane-wave PAW DFT in VASP 6.6.1, as the difference of total energies with and without a core hole, corrected on a surface for the hole's periodic images. Each functional takes the same structure, which r²SCAN+rVV10 in our DFT code relaxed, mostly from a learned potential's proposal. Each element's binding energies are tied to one measured line, so the functionals' agreement on their size shows little, and it's their changes between members that test them. The runs have a frozen core, and on our test molecules r²SCAN's 2p shifts of Al, Si, P and S were on average 6 to 7% larger than all-electron PySCF's, by up to 0.6 eV, and some metals' were off by as large a share or more. A small shift whose initial- and final-state parts nearly cancel can be off by a larger one. A member with unlike atoms of an element gives the sort that its note names. Unless the quantity names an element, that atom can be of another element from one member to the next, as the one that binds comes first. Outside metals each face has its own zero, its vacuum level, so a change of binding energy between faces includes that of their potentials, and spectra wouldn't show it as it stands. Members can differ in their site and coverage, and their own records have the known errors."], "members": [{"member": "bare monoclinic HfO₂(-111)", "note": "2p3/2 of Cl, bonded to 2 Hf of the surface; counted from free GeCl4's Cl bonded to Ge; its sort is unchecked against measurements", "r²SCAN": -3.01, "HSE06": -3.03, "PBEsol": -2.94}, {"member": "hydroxylated monoclinic HfO₂(-111), with 2.3 terminal OH and 2.3 bridging OH per nm²", "note": "2p3/2 of Cl, bonded to Hf of the surface; counted from free GeCl4's Cl bonded to Ge; its sort is unchecked against measurements", "r²SCAN": -3.63, "HSE06": -3.67, "PBEsol": -3.52}], "agreement": {"margin": 0.1, "all methods": {"on_each_member's_sign": {"agree": 2, "disagree": 0}, "on_each_pair's_order": {"agree": 1, "disagree": 0}}, "HSE06 against r²SCAN": {"on_each_member's_sign": {"agree": 2, "disagree": 0}, "on_each_pair's_order": {"agree": 1, "disagree": 0}, "mean_difference": -0.03, "mean_absolute_difference_as_percent_of_the_mean_size": 0.9, "mean_absolute_difference_in_changes_between_members_as_percent_of_their_mean_size": 3.2}, "PBEsol against r²SCAN": {"on_each_member's_sign": {"agree": 2, "disagree": 0}, "on_each_pair's_order": {"agree": 1, "disagree": 0}, "mean_difference": 0.09, "mean_absolute_difference_as_percent_of_the_mean_size": 2.7, "mean_absolute_difference_in_changes_between_members_as_percent_of_their_mean_size": 6.5}}}, {"quantity": "shift from the substrate's own line, of a surface atom that the species has changed, in eV", "methods_and_checks": ["Plane-wave PAW DFT in VASP 6.6.1, as the difference of total energies with and without a core hole, corrected on a surface for the hole's periodic images. Each functional takes the same structure, which r²SCAN+rVV10 in our DFT code relaxed, mostly from a learned potential's proposal. Each element's binding energies are tied to one measured line, so the functionals' agreement on their size shows little, and it's their changes between members that test them. The runs have a frozen core, and on our test molecules r²SCAN's 2p shifts of Al, Si, P and S were on average 6 to 7% larger than all-electron PySCF's, by up to 0.6 eV, and some metals' were off by as large a share or more. A small shift whose initial- and final-state parts nearly cancel can be off by a larger one. A member with unlike atoms of an element gives the sort that its note names. Unless the quantity names an element, that atom can be of another element from one member to the next, as the one that binds comes first. Outside metals each face has its own zero, its vacuum level, so a change of binding energy between faces includes that of their potentials, and spectra wouldn't show it as it stands. Members can differ in their site and coverage, and their own records have the known errors."], "members": [{"member": "bare monoclinic HfO₂(-111)", "note": "4f7/2 of surface Hf bonded to 6 O, and to Cl of the species; its sort is unchecked against measurements", "r²SCAN": 0.11, "HSE06": 0.12, "PBEsol": 0.1}, {"member": "hydroxylated monoclinic HfO₂(-111), with 2.3 terminal OH and 2.3 bridging OH per nm²", "note": "4f7/2 of surface Hf bonded to 6 O, and to Cl of the species; its sort is unchecked against measurements", "r²SCAN": 0.09, "HSE06": 0.09, "PBEsol": 0.07}], "agreement": {"margin": 0.1, "all methods": {"on_each_member's_sign": {"agree": 0, "disagree": 0, "too_close_to_tell": 2}, "on_each_pair's_order": {"agree": 0, "disagree": 0, "too_close_to_tell": 1}}, "HSE06 against r²SCAN": {"on_each_member's_sign": {"agree": 1, "disagree": 0, "too_close_to_tell": 1}, "on_each_pair's_order": {"agree": 0, "disagree": 0, "too_close_to_tell": 1}, "mean_difference": 0.005, "mean_absolute_difference_as_percent_of_the_mean_size": null, "mean_absolute_difference_in_changes_between_members_as_percent_of_their_mean_size": null}, "PBEsol against r²SCAN": {"on_each_member's_sign": {"agree": 0, "disagree": 0, "too_close_to_tell": 2}, "on_each_pair's_order": {"agree": 0, "disagree": 0, "too_close_to_tell": 1}, "mean_difference": -0.015, "mean_absolute_difference_as_percent_of_the_mean_size": null, "mean_absolute_difference_in_changes_between_members_as_percent_of_their_mean_size": null}}}]}